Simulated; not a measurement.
{"formula": "SrF2", "space_group": "Fm-3m", "property": "the optical frequencies, with the atoms that move in each", "method": {"name": "lattice dynamics at Γ, starting from the crystal as relaxed in HSEsol", "program": "our DFT code", "run_in": "HSEsol", "as_run": ["Our DFT code calculated the vibrations at Γ by perturbation theory in HSEsol, for the relaxed crystal."], "in_general": "The harmonic frequencies at the zone centre of the primitive cell are calculated in the ground state's own method and magnetic order, for a metal or an insulator. They leave out the longitudinal shift, anharmonicity and the rest of the zone, so they can't show that a crystal is stable. Against 15 or more crystals' measurements, r²SCAN's and HSE06's highest frequency was typically 2 or 3% off, more if soft. Our DFT code gives the force constants, or VASP the forces on displaced atoms, from which our own scripts take them. The scripts impose the crystal's symmetry and the acoustic sum rule, and find the modes."}, "notes": ["Our DFT code calculated the vibrations at Γ by perturbation theory in HSEsol, for the relaxed crystal."], "structure": {"cell": {"a": 5.737}, "sites": [["Sr", "4a", 0, 0, 0], ["F", "8c", 0.25, 0.25, 0.25]], "relaxed_in": "HSEsol", "starting_structure": "a measured one from the Crystallography Open Database"}, "values": {"lowest_optical_vibration_at_Γ_in_cm⁻¹": 221, "highest_vibration_at_Γ_without_the_longitudinal_shift_in_cm⁻¹": 290}, "notes_on_the_results": {"notes": ["Optical vibrations at Γ in cm⁻¹, each with the element that has the largest share of its kinetic energy: 221 (×3, 70% F), 290 (×3, 100% F). In a polar crystal these are the transverse frequencies.", "Each element's frequency in cm⁻¹, if one of its atoms moved in every primitive cell, all in step, with the other atoms held, as a root mean square over sites and directions: Sr 122 and F 243. The root mean square of all the frequencies at Γ, with the three acoustic ones as zero, is 211 cm⁻¹."]}, "run_times": {"this_calculation": ["Our DFT code, HSEsol DFPT Γ-point phonons with their ground state (3 atoms, 6×6×6 k-mesh): 24 s on 16 vCPUs (Intel Xeon)."]}}